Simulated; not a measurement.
{"formula": "Sc3Rh", "space_group": "Immm", "property": "optical response and colour of a metal", "method": {"name": "r²SCAN", "program": "dft", "known_error": "In our tests on 21 metals, its reflectance near 633 nm missed the measured one by 4 percentage points in the median, but by 19 to 28 in copper, TiN and AuAl₂, and in an earlier test by 38 in VN."}, "notes": ["The spectrum is that of independent particles, without local fields or spin–orbit coupling. The free electrons' damping isn't calculated, but taken as 0.1 eV. The transitions between bands are smeared by 0.1 eV, and their lifetimes, which would smooth peaks and dips, are left out.", "A reflectance is a flat surface's at normal incidence, and the colour is that of its mirror reflection in daylight. They and ε are means over polarisations. The film is free-standing and has that mean ε, and the sunlight is AM1.5G. The sphere is far smaller than the wavelength, and a value for a range is a mean over photon energy. The dip is the lowest clear local minimum from 390 to 750 nm, and its place is only rough.", "The lowest plasmon is taken as the first energy at which ε₁ rises through zero with an ε₂ under 2, or under 5 if that zero is sharp. The strongest peak of energy loss can lie far higher. Over 8 eV ε₁ often grazes zero, so the plasmon can be many eV wide, and another zero could have counted. Its energy hasn't been tested against measurement."], "caution": "The crystal's structure or ground state is in some doubt; see the notes after the results.", "values": {"unscreened_plasma_energy_of_free_electrons_eV": 4.03, "least_unscreened_plasma_energy_over_polarisations_eV": 3.61, "polarisation_of_plasmon_and_onset": "along a", "lowest_plasmon_eV": 13.11, "interband_onset_eV": null, "reflectance_percent": {"450 nm": 41, "550 nm": 48, "633 nm": 53, "650 nm": 54}, "permittivity_at_633_nm": {"ε1": -1.2, "ε2": 17}, "dip_in_reflectance": {"wavelength_nm": 400, "reflectance_percent": 39}, "interband_ε2": {"0.5 eV": 43, "0.75 eV": 34, "1 eV": 25, "1.25 eV": 23, "1.5 eV": 19, "2 eV": 16, "3 eV": 10, "5 eV": 7.6}, "plasmonic_quality_−ε1/ε2_at_633_nm": 0.07, "colour_CIELAB": {"L*": 75, "a*": 1, "b*": 7, "C*": 7}, "sunlight_absorbed_by_an_opaque_piece_percent": 45, "daylight_through_a_10_nm_film_percent": 32, "width_of_hyperbolic_range_eV": 0.0, "absorption_of_a_small_sphere_in_water_um2_per_um3": {"400 to 700 nm": 20, "700 to 1350 nm": 6.3}, "mean_interband_ε2_from_800_to_2500_nm": 28}, "structure": {"cell": {"a": 3.388, "b": 4.886, "c": 9.878}, "sites": [["Sc", "2a", 0, 0, 0], ["Sc", "4j", 0.5, 0, 0.2951], ["Rh", "2c", 0.5, 0.5, 0]], "relaxed_in": "r²SCAN", "starting_structure": "a calculated one from the Alexandria database"}, "ground_state": {"method": "r²SCAN", "program": "dft", "energy_above_hull_meV_per_atom": 32, "magnetic_order": "none"}, "notes_on_the_results": {"notes": ["The free electrons' plasma energy is 4.03 eV (4.6 along a, 3.8 along b and 3.6 along c). The plasmon is given for light polarised along a, where the crystal conducts best. That polarisation's ε₁ first rises through zero at 2.08 eV, but with an ε₂ of 9.5 that is too damped to count as a plasmon. The lowest zero that is sharp, or has little loss, is the plasmon at 13.11 eV.", "Up to 8 eV, the mean ε₂ of the transitions between bands has a local peak of 12 at 3.8 eV. For light polarised along a, the ε₂ of the transitions between bands is already over 1 at 0.3 eV, the lowest energy that is looked at, so no onset is given. A clear window, in which it stays under 1 just above the plasmon, is looked for only where the plasmon lies under 5 eV.", "At 633 nm, by axis, ε is −2.3 + 9.9i along a, −3.7 + 13i along b and 2.5 + 28i along c. Depending on the polarisation, it reflects 48% along a, 53% along b and 58% along c, a contrast of 10 points.", "The absorption of a small sphere of it in water has no strong, clear peak between 0.5 and 5 eV, but rises to 70 μm² per μm³ by 5 eV. The sphere's plasmon needs ε₁ near −3.5 and a small ε₂.", "From 0.72 eV to 1.99 eV, ε₁ is negative for one polarisation and positive for another, and that is the widest of several such stretches. But to count as hyperbolic it has to be larger in size than ε₂ in both, and no such range is 0.05 eV wide. Within that stretch it comes nearest at 1.60 eV, where ε is −5.8 + 13i along a, −7.0 + 21i along b and 9.3 + 21i along c.", "The remaining notes are on the crystal's structure and ground state.", "Another structure of this formula, one built by analogy with a form of Y₃Rh, in space group Pnma, lies 23 meV per atom below the crystal."]}, "run_times": {"this_property": ["r²SCAN single point with independent-particle optics (4 atoms, 960 k-points, 480-point k-mesh for the optics, 72 bands, k·p interpolation between the k-points): 53 s on 4 vCPUs (AMD EPYC)."]}}